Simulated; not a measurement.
{"formula": "Rb2AcSbTe4", "space_group": "P2/m", "property": "refractive index and optical absorption", "method": {"name": "r²SCAN+rVV10 by independent particles, moved to HSE06's gap, without excitons, local fields, phonons or spin–orbit coupling", "program": "dft", "known_error": "In our tests on 54 crystals with direct gaps over 1.2 eV, it missed the refractive index measured below the gap by 3% on average, while Abbe numbers were about a quarter too high, and absorption near the edge was often only half the measured."}, "notes": ["If p, d or f levels of Sb and Te form a band edge, spin–orbit coupling mixes them, which can shrink the spread between polarisations.", "The onsets share the error of HSE06's gap. In our tests on 150 semiconductors to which it gave 1 to 4 eV, HSE06 missed the measured gap by 0.3 eV on average, and was up to about 1 eV too narrow in ionic ones.", "Coordinates of k are in the reciprocal axes of the conventional cell.", "The remaining notes are on the crystal's structure and ground state.", "The gap in r²SCAN+rVV10 is typically 20 to 30% too narrow, by our tests.", "With spin–orbit coupling a gap in r²SCAN+rVV10 is usually too narrow, so it needn't be nearer the real one than the gap without."], "caution": "Some of these results are doubtful; see the notes after them.", "structure": {"cell": {"a": 8.13, "b": 4.673, "c": 8.874, "beta": 107.66}, "sites": [["Rb", "1a", 0, 0, 0], ["Rb", "1e", 0.5, 0.5, 0], ["Ac", "1f", 0, 0.5, 0.5], ["Sb", "1g", 0.5, 0, 0.5], ["Te", "2m", 0.2547, 0, 0.7124], ["Te", "2n", 0.2819, 0.5, 0.2967]], "relaxed_in": "r²SCAN+rVV10", "starting_structure": "a calculated one from the Alexandria database"}, "values": {"refractive_index_at_long_wavelengths": 2.87, "electronic_permittivity": 8.25, "refractive_index_at_589_nm": 3.72, "refractive_index_at_589_nm_by_polarisation": {"nearly perpendicular to the ab plane": 3.16, "at 5° from a": 3.75, "along b": 4.18}, "birefringence_at_long_wavelengths": 0.344, "birefringence_at_589_nm": 1.015, "abbe_number": null, "onset_of_direct_absorption_at_1_per_μm_eV": 2.02, "onset_above_band_gap_eV": 0.34, "onset_of_direct_absorption_at_10_per_μm_eV": 2.32, "direct_absorption_at_589_nm_per_μm": 1.6, "efficiency_of_an_ideal_solar_cell_0.5_μm_thick_by_direct_absorption_percent": 18.8}, "ground_state": {"method": "r²SCAN+rVV10", "program": "dft", "energy_above_hull_meV_per_atom": 29, "magnetic_order": "none"}, "notes_on_the_results": {"notes": ["Every transition is moved up by 0.28 eV, which makes the least direct gap 1.88 eV, as in HSE06. The band gap in HSE06 is 1.68 eV, and without phonons nothing is absorbed between the two.", "The transition across r²SCAN+rVV10's least direct gap, at the zone-boundary point k = (0.5, 0, 0), is allowed: its Kane energy 2|p|²/m is 1.42 eV, as a mean over polarisations.", "Some polarisation reaches 1 per μm at 1.91 eV, and at 2.23 eV all of them do, a spread of 0.33 eV. The first polarisation lies nearly perpendicular to the bc plane and the last at 6° from c, 79° apart.", "Up to 9 eV, the mean ε₂, smoothed by 0.1 eV, has peaks of 13 at 2.7 eV, 16 at 3.3 eV and 6.7 at 6.4 eV.", "Light of 589 nm lies above the direct gap, so the index there is the real part of a complex one, which we haven't tested and which can change fast with the wavelength. The mean index rises by 0.8139 from 656 to 486 nm, for an Abbe number of 3.4, which doesn't count, since the crystal absorbs at or near those wavelengths.", "Sunlight (AM1.5G) offers 22.9 mA/cm² above the band gap of 1.68 eV, of which a film 500 nm thick on a mirror, with no reflection at its front, absorbs 14.8 by direct transitions. With only the radiative loss of a perfect absorber with that gap, a film's efficiency would be 18.8%.", "Spin–orbit coupling, which is left out, narrows the least direct gap by 0.20 eV, and may move the onsets by as much. The absorption at 589 nm could then be much stronger."]}, "run_times": {"this_property": ["HSE06 single point with band energies (8 atoms, 50 k-points, bands at 10 k-points): 67 s on 32 vCPUs (Intel Xeon).", "r²SCAN+rVV10 single point with independent-particle optics, 2 runs (8 atoms, 54 k-points): 60 s (1 k-point for the optics, 30 empty bands) and 21 min (66 empty bands, k·p interpolation between the k-points) on 4 vCPUs (Intel Xeon).", "Together these used 2.0 vCPU-hours."]}}